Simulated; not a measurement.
{"formula": "K4In2Si8O21", "space_group": "P2_1/c", "property": "Bader charges", "method": {"name": "r²SCAN, with Bader's analysis of the density", "program": "our DFT code", "known_error": "In our tests on over 100 crystals, our DFT code's and VASP's mean charges of an element differed by 0.01 e in the median, and by about 0.3 e at most, in perchlorates, where our DFT code's match a calculation with all the electrons."}, "notes": ["Sites are numbered by element in the order of the structure's list, and are given only where an element's atoms differ by 0.05 e or more.", "A Bader charge is not an oxidation state: in a salt it's usually smaller, and in an alloy it also counts how the atoms share the space.", "Our own script averages the atoms' charges, and gives any maximum of the density on a bond between two like atoms of a non-metal or metalloid to those atoms.", "The remaining notes are on the crystal's structure and ground state.", "The gap in r²SCAN is typically 20 to 30% too narrow, by our tests."], "structure": {"cell": {"a": 8.393, "b": 11.544, "c": 13.405, "beta": 128.36}, "sites": [["K", "4e", 0.2793, 0.1426, 0.7949], ["K", "4e", 0.2994, 0.5323, 0.8069], ["In", "4e", 0.24, 0.6668, 0.0408], ["Si", "4e", 0.1128, 0.6734, 0.2866], ["Si", "4e", 0.188, 0.542, 0.5042], ["Si", "4e", 0.2069, 0.1311, 0.4981], ["Si", "4e", 0.4759, 0.1639, 0.1653], ["O", "2a", 0, 0, 0], ["O", "4e", 0.0604, 0.1493, 0.5346], ["O", "4e", 0.0994, 0.5608, 0.3564], ["O", "4e", 0.1056, 0.1815, 0.3543], ["O", "4e", 0.1579, 0.7091, 0.8607], ["O", "4e", 0.2878, 0.0028, 0.5089], ["O", "4e", 0.2833, 0.6412, 0.2684], ["O", "4e", 0.297, 0.6534, 0.5905], ["O", "4e", 0.3476, 0.0654, 0.0549], ["O", "4e", 0.4122, 0.2118, 0.5938], ["O", "4e", 0.4608, 0.1535, 0.2778]], "relaxed_in": "r²SCAN", "starting_structure": "a measured one from the Crystallography Open Database"}, "values": {"mean_charges_e": {"K": 0.89, "In": 2.05, "Si": 3.33, "O": -1.63}, "charges_of_unlike_sites_e": {"O1": -1.71, "O2": -1.56, "O3": -1.7, "O4": -1.7, "O5": -1.57, "O6": -1.56, "O7": -1.7, "O8": -1.57, "O9": -1.7, "O10": -1.69, "O11": -1.55}, "mean_basin_volumes_Å3": {"K": 20.4, "In": 13.0, "Si": 2.8, "O": 17.9}}, "ground_state": {"method": "r²SCAN", "program": "our DFT code", "energy_above_hull_meV_per_atom": 0, "magnetic_order": "none"}, "run_times": {"this_property": ["Our DFT code, r²SCAN single point with Bader charges (70 atoms, 54 k-points): 69 s on 16 vCPUs (AMD EPYC)."]}}